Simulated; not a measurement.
{"formula": "C10H10ClNO", "space_group": "P2_1", "property": "Bader charges", "method": {"name": "r²SCAN+rVV10, with Bader's analysis of the density", "program": "our DFT code", "known_error": "In our tests on over 100 crystals, our DFT code's and VASP's mean charges of an element differed by 0.01 e in the median, and by about 0.3 e at most, in perchlorates, where our DFT code's match a calculation with all the electrons."}, "notes": ["Sites are numbered by element in the order of the structure's list, and are given only where an element's atoms differ by 0.05 e or more.", "A Bader charge is not an oxidation state: in a salt it's usually smaller, and in an alloy it also counts how the atoms share the space.", "Our own script averages the atoms' charges, and gives any maximum of the density on a bond between two like atoms of a non-metal or metalloid to those atoms.", "The remaining notes are on the crystal's structure and ground state.", "In a crystal of molecules, the gap in r²SCAN+rVV10 was typically 35 to 45% narrower than by G₀W₀ in our tests."], "values": {"mean_charges_e": {"C": 0.18, "H": 0.15, "O": -1.21, "N": -1.31, "Cl": -0.77}, "charges_of_unlike_sites_e": {"C1": -0.03, "C2": -0.02, "C3": -0.03, "C4": 0.0, "C5": 0.63, "C6": 0.28, "C7": -0.02, "C8": 0.5, "C9": 0.42, "C10": 0.03, "H1": 0.09, "H2": 0.08, "H3": 0.07, "H4": 0.09, "H5": 0.17, "H6": 0.08, "H7": 0.14, "H8": 0.62, "H9": 0.1, "H10": 0.09}, "mean_basin_volumes_Å3": {"C": 10.1, "H": 5.7, "O": 17.1, "N": 10.4, "Cl": 34.8}}, "structure": {"cell": {"a": 5.15, "b": 13.291, "c": 6.596, "beta": 99.69}, "sites": [["C", "2a", 0.0015, 0, 0.4125], ["C", "2a", 0.0832, 0.4658, 0.4136], ["C", "2a", 0.0983, 0.5897, 0.6801], ["C", "2a", 0.2765, 0.5201, 0.3314], ["C", "2a", 0.2843, 0.6474, 0.6025], ["C", "2a", 0.3233, 0.2606, 0.5889], ["C", "2a", 0.3729, 0.4829, 0.1581], ["C", "2a", 0.3492, 0.1264, 0.831], ["C", "2a", 0.3792, 0.6123, 0.4239], ["C", "2a", 0.4395, 0.0357, 0.9216], ["H", "2a", -0.0045, 0.8983, 0.6658], ["H", "2a", 0.032, 0.6177, 0.8173], ["H", "2a", 0.1437, 0.9569, 0.3442], ["H", "2a", 0.1774, 0.2819, 0.6824], ["H", "2a", 0.2041, 0.1725, 0.8895], ["H", "2a", 0.2346, 0.254, 0.4283], ["H", "2a", 0.2941, 0.4124, 0.0907], ["H", "2a", 0.286, 0.75, 0.8128], ["H", "2a", 0.3578, 0.0077, 0.0515], ["H", "2a", 0.4817, 0.3155, 0.6059], ["O", "2a", 0.3758, 0.7333, 0.6926], ["N", "2a", 0.4335, 0.1626, 0.6653], ["Cl", "2a", 0.12, 0.7984, 0.036]], "relaxed_in": "r²SCAN+rVV10", "starting_structure": "a measured one from the Crystallography Open Database"}, "ground_state": {"method": "r²SCAN+rVV10", "program": "our DFT code", "energy_above_hull_meV_per_atom": 203, "magnetic_order": "none"}, "run_times": {"this_property": ["Our DFT code, r²SCAN+rVV10 single point with Bader charges (46 atoms, 80 k-points): 41 s on 16 vCPUs (AMD EPYC)."]}}